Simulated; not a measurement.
{"formula": "CaLaRh2", "space_group": "P4/mmm", "property": "orbital make-up of the electronic states", "method": {"name": "r²SCAN, with Löwdin's projections of the states", "program": "our DFT code", "known_error": "In our tests on 61 crystals, our DFT code and VASP agreed within 0.05 eV on a centre and 1 point on a share nine times in ten, but another choice of orbitals often changes a share by 10 to 60% of itself, and typically moves a centre by 0.1 eV, or by 0.3 for an early metal's d and 0.7 for a metal's p."}, "notes": ["Our DFT code projects the states on free atoms' orbitals, made orthogonal by Löwdin's method, and our own script averages over energy, so counts and shares are approximate.", "A shell's centre is the mean energy of the middle 80% of its filled states, over all its element's atoms, and its marks are the means around their 10% and 90% points. Its count includes its share of the bonds, so a formally empty shell has one too.", "Energies are from the Fermi level, and states are counted down to −12 eV, or −17 for La 5d. A shell may have gaps between its marks, so its centre is a mean and needn't be a level. Weight in a distant band can pull a mark far out, and the centre too.", "Densities of states are of both spins, and are converged to about 5%, except beside narrow peaks and in dips. Those at the Fermi level are averaged over about 0.1 eV, so beside a steep edge they take in its tail.", "The rest of the states lies in shells that aren't named, such as most elements' outer s, or in no orbital, as between the atoms. Most metals' empty p shells aren't projected on, so their neighbours' counts and shares take in part of that weight.", "The empty d shell of Ca is projected on for the shares, and not for the counts.", "The d shells of Ca and La are wide enough to take in part of the neighbours' states, so their weight in the filled states and at the Fermi level can be too high.", "The f shell of La is empty in the free atom, so its count is mixed in from other states, and its weight in the filled states and at the Fermi level depends much on the projection."], "structure": {"cell": {"a": 4.803, "c": 3.648}, "sites": [["Ca", "1a", 0, 0, 0], ["La", "1c", 0.5, 0.5, 0], ["Rh", "2e", 0, 0.5, 0.5]], "relaxed_in": "r²SCAN", "starting_structure": "a calculated one from the Alexandria database"}, "values": {"filled_shells": {"La 5d": {"electrons_per_atom": 2.3, "centre_eV": -2.28, "lower_mark_eV": -3.2, "upper_mark_eV": -0.6}, "La 4f": {"electrons_per_atom": 0.2, "centre_eV": -1.65, "lower_mark_eV": -2.7, "upper_mark_eV": -0.6}, "Rh 4d": {"electrons_per_atom": 8.6, "centre_eV": -1.87, "lower_mark_eV": -2.8, "upper_mark_eV": -1.0}}, "states_at_the_fermi_level_per_eV_per_atom": 0.33, "mean_states_per_eV_per_atom_in_ranges_from_the_fermi_level": {"−1.5 to 0 eV": 1.2, "−0.3 to 0 eV": 0.44, "0 to 0.3 eV": 0.34, "0 to 1.5 eV": 0.45}, "shares_at_the_fermi_level_percent": {"Rh 4d": 32, "La 5d": 24, "Ca 3d": 11, "La 4f": 2, "the rest": 31}, "states_at_the_fermi_level_per_eV_per_atom_of_its_element": {"Ca 3d": 0.15, "La 5d": 0.32, "La 4f": 0.031, "Rh 4d": 0.21}}, "ground_state": {"method": "r²SCAN", "program": "our DFT code", "energy_above_hull_meV_per_atom": 75, "magnetic_order": "none"}, "notes_on_the_results": {"notes": ["Within 1.5 eV of the Fermi level the density of states, per eV and atom and averaged over about 0.1 eV, is highest (2.79) at −1.40 eV. Within 1.5 eV of the Fermi level it is lowest (0.33) at the Fermi level."]}, "run_times": {"this_property": ["Our DFT code, r²SCAN single point with density of states, 2 runs (4 atoms, 640 k-points, 3,528-point k-mesh for the density of states): 22 to 28 s each on 4 vCPUs (AMD EPYC).", "Of these, the runs added for the analysis of the shells (methods run: r²SCAN) used 88 vCPU-seconds.", "Of these, the runs added for the analysis of the Fermi level (methods run: r²SCAN) used 1.9 vCPU-minutes.", "A calculation may also rest on runs that weren't added for it."]}}